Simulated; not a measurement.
{"formula": "ScPt7Si2", "space_group": "I4/mmm", "property": "Bader charges", "method": {"name": "r²SCAN, with Bader's analysis of the density", "program": "our DFT code", "known_error": "In our tests on over 100 crystals, our DFT code's and VASP's mean charges of an element differed by 0.01 e in the median, and by about 0.3 e at most, in perchlorates, where our DFT code's match a calculation with all the electrons."}, "notes": ["Sites are numbered by element in the order of the structure's list, and are given only where an element's atoms differ by 0.05 e or more.", "A Bader charge is not an oxidation state: in a salt it's usually smaller, and in an alloy it also counts how the atoms share the space.", "Our own script averages the atoms' charges, and gives any maximum of the density on a bond between two like atoms of a non-metal or metalloid to those atoms.", "Electrons between the atoms, as in an electride, count as an atom's unless the density has a maximum there.", "The values leave out spin–orbit coupling."], "values": {"mean_charges_e": {"Sc": 1.74, "Pt": -0.71, "Si": 1.63}, "charges_of_unlike_sites_e": {"Pt1": -0.62, "Pt2": -0.71, "Pt3": -0.74}, "mean_basin_volumes_Å3": {"Sc": 9.2, "Pt": 18.8, "Si": 7.4}}, "structure": {"cell": {"a": 3.973, "c": 19.752}, "sites": [["Sc", "2a", 0, 0, 0], ["Pt", "2b", 0, 0, 0.5], ["Pt", "4d", 0, 0.5, 0.25], ["Pt", "8g", 0, 0.5, 0.1037], ["Si", "4e", 0, 0, 0.3253]], "relaxed_in": "r²SCAN", "starting_structure": "a calculated one from the Alexandria database"}, "ground_state": {"method": "r²SCAN", "program": "our DFT code", "energy_above_hull_meV_per_atom": 2, "magnetic_order": "none"}, "run_times": {"this_property": ["Our DFT code, r²SCAN single point with Bader charges (10 atoms, 675 k-points): 46 s on 4 vCPUs (AMD EPYC)."]}}